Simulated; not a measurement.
{"formula": "ZnF2", "space_group": "P4_2/mnm", "property": "point defect", "of": {"defect": "Nd on Zn's site"}, "method": {"name": "HSE06 supercell at one k-point, with the atoms held where r²SCAN left them after a search in PBEsol, and corrected for its size, with the 4f electrons of Nd held in the core, as many as Nd³⁺ has", "program": "VASP 6.6.1, with our DFT code for the band gap and the permittivities, and pydefect 0.10.1 for the correction", "known_error": "This sort of defect wasn't checked systematically, but donors' levels deeper than 0.1 eV were 0.3 eV from measured ones on average, and anion vacancies' 0.5 eV; any level at which the 4f shell of Nd gains or loses an electron is missing, and so is any charge that needs one."}, "notes": ["Charges from +1 to −1 were calculated, in a supercell of 78 atoms whose images lie 9.9 Å apart. There, at one mean-value k-point, away from Γ, VASP relaxed twelve defect structures with PBEsol, and then, with r²SCAN, the best at each charge that the defect held. A relaxation stops, often at its first step in the second functional, once it is predicted to gain under 4 meV more in the first or 8 meV in the second, and that gain is counted. One that runs out of steps may have up to 50 meV left. The size correction (after Kumagai and Oba) uses a static permittivity of 6.4 to 8.1 by axis.", "Only the nearest neighbours are listed, so longer bonds may be left out.", "The remaining notes are on the crystal's structure and ground state.", "The gap of a halide in r²SCAN is typically 25 to 35% too narrow, by our tests."], "caution": "Some of these results are doubtful; see the notes after them.", "structure": {"cell": {"a": 4.703, "c": 3.127}, "sites": [["Zn", "2a", 0, 0, 0], ["F", "4f", 0.3032, 0.3032, 0]], "relaxed_in": "r²SCAN", "starting_structure": "a measured one from the Crystallography Open Database"}, "values": {"host_band_gap_eV": 6.15, "stable_charges": [1, 0], "transition_levels": [{"charges": "+1/0", "above_valence_band_eV": 6.04, "below_conduction_band_eV": 0.11, "kind": "shallow donor"}]}, "ground_state": {"method": "r²SCAN", "program": "our DFT code", "energy_above_hull_meV_per_atom": 0, "magnetic_order": "none"}, "notes_on_the_results": {"notes": ["VASP then ran HSE06 on three of the defect's structures and on the perfect cell, with the atoms held. Those are the states that were stable in r²SCAN or might become so, and the hybrid hasn't tested any other charge. The valence-band top is the perfect cell's highest level, moved by r²SCAN's step from its k-point to the true top, and the gap of 6.2 eV is HSE06's by our DFT code.", "As the Fermi level rises through the gap, the defect's charge goes from +1 to 0. (+1/0) is shallow: no deeper state of its electron was found, and a hydrogen-like model with a calculated band mass of 0.45 free-electron masses binds it by roughly 0.11 eV. No negative state was found to be stable in the gap (though −1 misses by only 0.10 eV).", "Counting from the valence-band top, the study from r²SCAN's energies, in the same gap, has (+1/0) shallow, about 0.11 eV from the conduction-band bottom by a hydrogen-like model; (0/−1) at 6.07 eV.", "At a charge of +1, it has 6 F at 2.24 to 2.35 Å, where Zn had 6 F at 2.03 Å, and lies 0.5 Å off the site.", "In HSE06 some of the charge is in a band at a charge of 0, so that state is left out.", "The 4f electrons of Nd are held in the core, so any band edge, level or trapping that they would bring is left out. At a charge of −1 the extra electrons spread widely from each of the search's usual starting structures that settled in PBEsol, whose conduction band lies too low. So four distorted starting structures were relaxed again at a k-point where that band lies 0.82 eV higher. The lowest structure that kept those electrons localised was relaxed in r²SCAN at the usual k-point, and kept them there too.", "These further numbers aren't settled. A state at a charge of 0 isn't counted, since some of the charge is in a band. If it is counted, then by HSE06's own states, at +1, 0 and −1, (+1/0) lies 0.20 eV inside the conduction band. The energy of so spread an electron depends on the cell. At its one k-point, the perfect crystal's lowest empty level lies 0.54 eV above the conduction-band bottom, and the electron gains up to 0.15 eV by exchange with itself.", "A shallow level's depth isn't the hybrid's own, since the model takes its mass and permittivity from the study in r²SCAN. HSE06 often makes so wide a gap too narrow, by a few tenths of an eV or, in the widest, by over 2 eV, so levels may lie further from one edge or both than is given, and one just inside the true gap may be missed."]}, "run_times": {"this_property": ["Our DFT code, r²SCAN single point (6 atoms, 128 k-points): 5 s on 4 vCPUs (AMD EPYC).", "Our DFT code, HSE06 single point with band energies (6 atoms, 64 k-points, bands at 2 k-points): 11 s on 16 vCPUs (AMD EPYC).", "Our DFT code, r²SCAN single point with band energies (6 atoms, 250 k-points, bands at 4 k-points): 6 s on 4 vCPUs (AMD EPYC).", "Our DFT code, r²SCAN DFPT Γ-point phonons, permittivity and Born charges with their ground state (6 atoms, 128 k-points, further k-points of its own for the field's response): 23 s on 4 vCPUs (AMD EPYC).", "pydefect, finite-size charge corrections, 13 runs: 2 to 3 s each on 4 vCPUs (AMD EPYC), summing to 31 s.", "Its runs, timed or not, include those on the perfect crystal, and the semilocal search for the defect's structures."]}}